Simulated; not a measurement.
{"formula": "HfSe2", "space_group": "P-3m1", "property": "point defect", "of": {"defect": "F on Se's site"}, "method": {"name": "HSE06 supercell at one k-point, with the atoms relaxed from where r²SCAN+rVV10 left them after a search in PBEsol, and corrected for its size, with r²SCAN+rVV10's changes of energy in a larger supercell of 108 atoms", "program": "VASP 6.6.1, with our DFT code for the band gap and the permittivities, our DFT code for the step to the valence-band top and the gap's change on relaxing, and pydefect 0.10.1 for the correction", "known_error": "Twenty donors' levels were 0.13 eV from measured ones on average, but the eight deeper than 0.1 eV were 0.3 off and the worst 1.2; those tests had no larger supercell and no relaxation in the hybrid. Any check of this hybrid's levels against measurement, here or in the notes, used r²SCAN's step from the supercell's highest filled level to the valence-band top. None was repeated with the hybrid's own step, which is used here. That step is calculated in our DFT code, and is taken to be the same in VASP."}, "notes": ["Charges from +1 to −1 were calculated, in a supercell of 54 atoms whose images lie 11.3 Å apart. There, at one mean-value k-point, away from Γ, VASP relaxed eight defect structures with PBEsol, and then, with r²SCAN+rVV10, the best at each charge that the defect held. A relaxation stops, often at its first step in the second functional, once it is predicted to gain under 4 meV more in the first or 8 meV in the second, and that gain is counted. One that runs out of steps may have up to 50 meV left. The size correction (after Kumagai and Oba) uses a static permittivity of 6 to 44 by axis.", "Only the nearest neighbours are listed, so longer bonds may be left out.", "A shallow level's depth isn't the hybrid's own, since the model takes its mass and permittivity from the study in r²SCAN.", "The remaining notes are on the crystal's structure and ground state.", "With spin–orbit coupling a gap in r²SCAN+rVV10 is usually too narrow, so it needn't be nearer the real one than the gap without."], "caution": "The crystal's structure or ground state is in some doubt; see the notes after the results.", "values": {"host_band_gap_eV": 1.18, "stable_charges": [1, 0], "further_charges_may_be_stable": true, "transition_levels": [{"charges": "+1/0", "above_valence_band_eV": 1.17, "below_conduction_band_eV": 0.01, "kind": "shallow donor"}]}, "structure": {"cell": {"a": 3.752, "c": 6.207}, "sites": [["Hf", "1a", 0, 0, 0], ["Se", "2d", "1/3", "2/3", 0.2511]], "relaxed_in": "r²SCAN+rVV10", "starting_structure": "a calculated one from the Materials Project"}, "ground_state": {"method": "r²SCAN+rVV10", "program": "our DFT code", "energy_above_hull_meV_per_atom": 0, "magnetic_order": "none"}, "notes_on_the_results": {"notes": ["VASP then relaxed the perfect cell and two of the defect's structures in HSE06, on the same lattice but without dispersion forces. The perfect cell's atoms moved by up to 0.01 Å, which gained 0.02 eV, and the defect's structures were given the same moves beforehand. The valence-band top is the perfect cell's highest level, moved by HSE06's own step from its k-point to the true top. The gap of 1.18 eV is HSE06's by our DFT code on r²SCAN's structure, plus the 0.02 eV by which relaxing widened it in the crystal's own cell. These values leave out spin–orbit coupling, which narrows the ground state's gap by 0.18 eV. The step from the perfect cell's highest filled level to the valence-band top is 0.29 eV, by two HSE06 runs in our DFT code: the relaxed perfect supercell at its one k-point, and the crystal's own cell on a k-mesh, with its atoms given that part of the supercell's moves which keeps the crystal's symmetry. Having only one k-point shifts that level, usually downwards through the exact exchange, and counting the step from it cancels that error.", "With r²SCAN+rVV10, VASP also relaxed the states that are stable or nearly so in a larger supercell, of 108 atoms whose images lie 14.4 Å apart, and corrected them likewise. That changed their energies by −0.07 eV at +1. HSE06 wasn't run in that cell, and its energies at those charges are given the same changes.", "As the Fermi level rises through the gap, the defect's charge goes from +1 to 0. (+1/0) is shallow: no deeper state of its electron was found, and a hydrogen-like model with a calculated band mass of 0.5 free-electron masses binds it by roughly 0.013 eV. No negative state was found to be stable in the gap.", "At a charge of +1, it has 3 Hf at 2.30 to 2.39 Å, where Se had 3 Hf at 2.66 Å, and lies 0.8 Å off the site.", "The defect's own relaxation in HSE06 gained 0.00 eV at +1 and 0.01 eV at 0.", "At a charge of −1 each of the search's usual starting structures that settled in PBEsol left the extra electrons in its conduction band, which lies too low, or just below it, in an orbital that reaches far from the defect. In the perfect supercell, the best of nine other k-points puts the lowest empty level 0.31 eV higher than the usual one does. So four distorted starting structures were relaxed again at that k-point, whose total energies can't be set against the usual one's. None gave a settled structure with those electrons localised below the usual k-point's conduction band. A DX centre isn't ruled out.", "The remaining notes are on the crystal's structure and ground state.", "At its size, the gap in r²SCAN+rVV10 is typically 20 to 40% too narrow, by our tests, and can be under half the real one."]}, "run_times": {"this_property": ["Our DFT code, r²SCAN single point, 2 runs (3 atoms): 5 s (144 k-points) and 8 s (600 k-points) on 4 vCPUs (AMD EPYC).", "Our DFT code, r²SCAN single point with band energies, 4 runs (3 atoms): from 5 s (320 k-points, bands at 15 k-points) to 7 s (320 k-points, bands at 207 k-points) on 4 vCPUs (AMD EPYC), summing to 23 s.", "Our DFT code, HSE06 single point with band energies (3 atoms, 243 k-points, bands at 4 k-points): 40 s on 16 vCPUs (AMD EPYC).", "Our DFT code, r²SCAN DFPT Γ-point phonons, permittivity and Born charges with their ground state (3 atoms, 243 k-points, 1,125-point k-mesh for the density and further k-points of its own for the field's response): 58 s on 4 vCPUs (AMD EPYC).", "pydefect, finite-size charge corrections, 11 runs: 2 to 3 s each on 4 vCPUs, summing to 23 s.", "Our DFT code, HSE06 single point of the perfect supercell for the step to the valence-band top (54 atoms, 1 k-point): 15 s on 16 vCPUs (Intel Xeon).", "Our DFT code, HSE06 single point with band edges, on the relaxed atoms, for the step to the valence-band top (3 atoms, 256 k-points): 18 s on 16 vCPUs (Intel Xeon).", "Our DFT code, HSE06 single point with band edges for the step to the valence-band top (3 atoms, 256 k-points): 10 s on 16 vCPUs (Intel Xeon).", "Its runs, timed or not, include those on the perfect crystal, and the semilocal search for the defect's structures."]}}